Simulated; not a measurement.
{"formula": "Fe2NiPdN", "space_group": "P4/mmm", "property": "optical response and colour of a metal", "method": {"name": "r²SCAN", "program": "dft", "known_error": "In our tests on 21 metals, its reflectance near 633 nm missed the measured one by 4 percentage points in the median, but by 19 to 28 in copper, TiN and AuAl₂, and in an earlier test by 38 in VN."}, "notes": ["The spectrum is that of independent particles, without local fields or spin–orbit coupling. The free electrons' damping isn't calculated, but taken as 0.1 eV. The transitions between bands are smeared by 0.1 eV, and their lifetimes, which would smooth peaks and dips, are left out.", "A reflectance is a flat surface's at normal incidence, and the colour is that of its mirror reflection in daylight. They and ε are means over polarisations. The film is free-standing and has that mean ε, and the sunlight is AM1.5G. The sphere is far smaller than the wavelength, and a value for a range is a mean over photon energy.", "These are the figures of the magnetic order that is given, and can change much with that order. The plasma energy and colour can be far off if the moments are false.", "The lowest plasmon is taken as the first energy at which ε₁ rises through zero with an ε₂ under 2, or under 5 if that zero is sharp.", "The remaining notes are on the crystal's structure and ground state.", "r²SCAN can give a metal moments that are too large, or that the real one lacks, and can choose the wrong order."], "values": {"unscreened_plasma_energy_of_free_electrons_eV": 3.38, "least_unscreened_plasma_energy_over_polarisations_eV": 3.17, "polarisation_of_plasmon_and_onset": "along c", "lowest_plasmon_eV": null, "interband_onset_eV": null, "reflectance_percent": {"450 nm": 48, "550 nm": 49, "633 nm": 51, "650 nm": 52}, "permittivity_at_633_nm": {"ε1": 0.91, "ε2": 17}, "interband_ε2": {"0.5 eV": 38, "0.75 eV": 34, "1 eV": 36, "1.25 eV": 27, "1.5 eV": 25, "2 eV": 17, "3 eV": 12, "5 eV": 9.9}, "colour_CIELAB": {"L*": 75, "a*": 0, "b*": 1, "C*": 1}, "sunlight_absorbed_by_an_opaque_piece_percent": 46, "daylight_through_a_10_nm_film_percent": 27, "width_of_hyperbolic_range_eV": 0.0, "absorption_of_a_small_sphere_in_water_um2_per_um3": {"400 to 700 nm": 16, "700 to 1350 nm": 5.3}, "mean_interband_ε2_from_800_to_2500_nm": 32}, "structure": {"cell": {"a": 3.862, "c": 3.766}, "sites": [["Fe", "2e", 0, 0.5, 0.5], ["Ni", "1a", 0, 0, 0], ["Pd", "1c", 0.5, 0.5, 0], ["N", "1b", 0, 0, 0.5]], "relaxed_in": "r²SCAN", "starting_structure": "a calculated one from the Alexandria database"}, "ground_state": {"method": "r²SCAN", "program": "dft", "energy_above_hull_meV_per_atom": 0, "magnetic_order": "ferromagnetic"}, "notes_on_the_results": {"notes": ["The free electrons' plasma energy is 3.38 eV (3.2 across c and 3.8 along c). The plasmon is given for light polarised along c, where the crystal conducts best. That polarisation's ε₁ first rises through zero at 0.86 eV, but with an ε₂ of 37 that is too damped to count as a plasmon. That polarisation has no plasmon up to 24 eV.", "For light polarised along c, the ε₂ of the transitions between bands is already over 1 at 0.3 eV, the lowest energy that is looked at, so no onset is given.", "At 633 nm, depending on the polarisation, it reflects 51% across c and 49% along c, a contrast of 2 points.", "The absorption of a small sphere of it in water has no strong, clear peak between 0.5 and 5 eV, but rises to 51 μm² per μm³ by 5 eV. The sphere's plasmon needs ε₁ near −3.5 and a small ε₂.", "From 2.38 eV to 3.11 eV, ε₁ is negative for one polarisation and positive for another, and that is the widest of several such stretches. But to count as hyperbolic it has to be larger in size than ε₂ in both, and no such range is 0.05 eV wide. Within that stretch it comes nearest at 2.68 eV, where ε is 3.3 + 14i across c and −4.0 + 16i along c."]}, "run_times": {"this_property": ["r²SCAN single point with independent-particle optics (5 atoms, 1,458 k-points, 40 empty bands, k·p interpolation between the k-points, spin-polarised): 16 min on 4 vCPUs (AMD EPYC)."]}}